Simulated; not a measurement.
{"formula": "InCr5S8", "space_group": "P1", "property": "relaxed structure and formation energy", "method": {"name": "r²SCAN", "program": "dft", "known_error": "On compounds other than oxides and halides in our tests, it missed measured formation enthalpies by 0.06 eV per atom and volumes by 1.6% on average. Its competing phases and elements may have used any of our builds. Put on one zero, their energies agreed within 0.13 meV per atom in nine of ten, but about one magnetic run in fifty ended in another state."}, "notes": ["A learned potential took the relaxation's first steps, and DFT finished it. No distortion of lower symmetry was looked for, except any that an order of spins or orbitals brings, so the crystal may be unstable against one.", "The hull is built from a list of measured and predicted phases of these elements, in the same method. Most of those were relaxed by a learned potential and then loosely by DFT, which in a few left the potential's cell as it was.", "In our tests the cohesive energies of 22 transition metals missed by 0.4 eV per atom on average, and a compound carries its elements' errors in proportion.", "A label such as Cr1 counts that element's sites, in the structure's order.", "Its gap is called direct or indirect in the zone of the magnetic cell, which is twice as large as the crystal's primitive cell and folds its bands.", "r²SCAN can choose the wrong magnetic order, or give one to a crystal that really has none."], "caution": "Some of these results are doubtful; see the notes after them.", "structure": {"cell": {"a": 3.415, "b": 8.715, "c": 9.117, "alpha": 75.19, "beta": 79.32, "gamma": 89.78}, "sites": [["In", "1a", 0, 0, 0], ["Cr", "1a", 0.2699, 0.4996, 0.9998], ["Cr", "1a", 0.5504, 0.1656, 0.411], ["Cr", "1a", 0.5953, 0.5172, 0.3166], ["Cr", "1a", 0.9054, 0.482, 0.6835], ["Cr", "1a", 0.9489, 0.8335, 0.589], ["S", "1a", 0.0134, 0.3421, 0.4802], ["S", "1a", 0.086, 0.0107, 0.3397], ["S", "1a", 0.1656, 0.6711, 0.1706], ["S", "1a", 0.3355, 0.3279, 0.8293], ["S", "1a", 0.4127, 0.9886, 0.6603], ["S", "1a", 0.486, 0.657, 0.5198], ["S", "1a", 0.6924, 0.3446, 0.1524], ["S", "1a", 0.8405, 0.6546, 0.8474]], "relaxed_in": "r²SCAN", "before_relaxation": {"source": "a calculated one from the Materials Project", "space_group": "Cm", "cell": {"a": 18.039, "b": 3.475, "c": 8.686, "beta": 105.35}, "sites": [["In", "2a", 0, 0, 0], ["Cr", "2a", 0.141, 0, 0.4684], ["Cr", "2a", 0.1867, 0, 0.8311], ["Cr", "2a", 0.482, 0, 0.4957], ["Cr", "2a", 0.7786, 0, 0.1617], ["Cr", "2a", 0.8252, 0, 0.5261], ["S", "2a", 0.0594, 0, 0.6437], ["S", "2a", 0.2455, 0, 0.3422], ["S", "2a", 0.3105, 0, 0.008], ["S", "2a", 0.3993, 0, 0.6724], ["S", "2a", 0.5668, 0, 0.3205], ["S", "2a", 0.6531, 0, 0.9848], ["S", "2a", 0.7203, 0, 0.6529], ["S", "2a", 0.9051, 0, 0.3479]]}}, "values": {"formation_energy_eV_per_atom": -0.985, "energy_above_hull_meV_per_atom": 0, "cohesive_energy_eV_per_atom": 4.09, "band_gap_eV": 1.18, "gap_is_direct": false, "least_direct_gap_eV": 1.25, "density_g_per_cm3": 4.07, "volume_Å3_per_atom": 18.39, "magnetic_order": "antiferromagnetic", "kind_of_order_is_decided_in_this_method": true, "net_moment_μB_per_formula_unit": 0.0, "dimensions_of_bonding": 3, "is_polar": true, "nearest_neighbours_Å": {"Cr–S": 2.35, "In–S": 3.0}, "neighbours": {"In": "4 S (2 at 3.00, 1 at 3.18 and 1 at 3.19 Å) and 2 In at 3.41 Å [InS₄, all to one side, with angles of 72, 99, 147 and 149°; 2 more S at 3.69 to 3.71 Å]", "Cr1": "6 S at 2.37 to 2.40 Å [CrS₆ octahedron]", "Cr2, Cr3, Cr4 and Cr5": "6 S at 2.35 to 2.50 Å and 1 Cr at 2.96 Å [CrS₆ octahedron, angles 84 to 96°]", "S1 and S6": "5 Cr at 2.44 to 2.50 Å", "S2, S3, S4 and S5": "3 Cr at 2.35 to 2.40 Å and 1 In at 3.00 to 3.19 Å", "S7 and S8": "4 Cr at 2.36 to 2.43 Å"}, "lowest_mixture_of_other_formulas": [{"formula": "Cr3S4", "space_group": "C2/m", "share_of_atoms": 0.5, "formation_energy_eV_per_atom": -1.019, "structure_is_from": "the Materials Project"}, {"formula": "Cr2S3", "space_group": "R-3", "share_of_atoms": 0.357, "formation_energy_eV_per_atom": -1.044, "structure_is_from": "the Materials Project"}, {"formula": "InS", "space_group": "P6_3/mmc", "share_of_atoms": 0.143, "formation_energy_eV_per_atom": -0.707, "structure_is_by_analogy": true}], "energy_above_that_mixture_meV_per_atom": -1}, "notes_on_the_results": {"notes": ["The crystal's structure is within 0.1 Å of space group C2.", "The crystal's relaxation began in space group Cm with 14 atoms in the primitive cell, and didn't keep that symmetry.", "Through its 4 S, In shares corners with 12 Cr. Through its 6 S, Cr1 shares edges with 6 Cr, and corners with 2 In and 4 Cr (Cr–S–Cr 131 to 134°). Through their 6 S, Cr2 and Cr5 each share a face with 1 Cr, edges with 4 Cr, and corners with 3 In and 6 Cr (Cr–S–Cr 130 to 134°). Through their 6 S, Cr3 and Cr4 each share a face with 1 Cr, edges with 6 Cr, and corners with 2 In and 4 Cr (Cr–S–Cr 130 to 131°).", "The formation energy is relative to tetragonal In, antiferromagnetic bcc Cr and orthorhombic S₈.", "The InS in the mixture lies 5 meV per atom below a measured form, which is in space group Pnnm (COD 1540925).", "Another structure of this formula, one from the Materials Project in space group Cm, is level with the crystal, and has nearly the same volume.", "In rougher runs, whose k-points may differ, another magnetic order lies only 1.4 meV per Cr above the one that is given, and has a gap in r²SCAN that is about 0.4 eV narrower.", "Without a U, the gap in r²SCAN of a compound with moments on an open d shell can be several times too narrow."]}, "run_times": {"relaxation_and_ground_state": ["The learned potential PET-OMat, first guess at the structure, which DFT may not use (14 atoms): 9 s on 4 vCPUs (AMD EPYC).", "r²SCAN single point, 2 runs (14 atoms): 18 s (80 k-points, light settings) and 28 s (60 k-points, spin-polarised) on 4 vCPUs (AMD EPYC).", "r²SCAN single point, 62 runs (spin-polarised): from 9 s (14 atoms, 80 k-points, light settings) to 65 s (28 atoms, 96 k-points) on 16 vCPUs (AMD EPYC), summing to 17 min.", "r²SCAN relaxation, 21 runs (spin-polarised): from 21 s (14 atoms, 40 k-points, 8 steps) to 1.8 min (28 atoms, 48 k-points, 7 steps) on 16 vCPUs (AMD EPYC), summing to 15 min.", "r²SCAN single point with band energies, 2 runs (28 atoms, 96 k-points, spin-polarised): 1.7 min (bands at 45 k-points) and 2.1 min (bands at 77 k-points) on 16 vCPUs (AMD EPYC).", "Together these used 9.4 vCPU-hours."]}}